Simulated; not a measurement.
{"formula": "CsCoScCl6", "space_group": "C2", "property": "magnetic ground state among collinear orders", "method": {"name": "r²SCAN+U+rVV10 (U = 2.3 eV on Co)", "program": "dft", "known_error": "On oxides and halides with a U in our tests, it told rightly whether a magnet has a net moment or is an antiferromagnet in 158 of 184, missed measured ordered moments by 0.3 μB on average, and gave an order to 10 of 11 that really have none. Its competing phases and elements may have used any of our builds. Put on one zero, their energies agreed within 0.13 meV per atom in nine of ten, but about one magnetic run in fifty ended in another state."}, "notes": ["The moments are spins alone, and a site's is that within a sphere whose radius is about 0.4 of its atom's shortest bond.", "A label such as Cl3 counts that element's sites, in the structure's order.", "The crystal's structure is within 0.1 Å of space group P312.", "In our tests on five chlorides and bromides, the gap in r²SCAN with a U was up to 1.5 eV too narrow.", "With a U, an order of the d orbitals can distort a crystal far more than it really does."], "caution": "Some of these results are doubtful; see the notes after them.", "structure": {"cell": {"a": 6.375, "b": 11.08, "c": 7.79, "beta": 90.03}, "sites": [["Cs", "2a", 0, 0, 0], ["Co", "2b", 0, 0.6668, 0.5], ["Sc", "2b", 0, 0.334, 0.5], ["Cl", "4c", 0.1259, 0.5024, 0.6845], ["Cl", "4c", 0.1795, 0.8156, 0.6806], ["Cl", "4c", 0.1864, 0.1835, 0.682]], "relaxed_in": "r²SCAN+U+rVV10 (U = 2.3 eV on Co)", "starting_structure": "a calculated one from the Alexandria database"}, "values": {"magnetic_order": "ferromagnetic", "kind_of_order_is_decided_in_this_method": false, "net_moment_μB_per_formula_unit": 3.0, "magnetisation_T": 0.13, "site_moments_μB": {"Co": 2.68, "Cl3": 0.03, "Cl1": 0.03, "Cl2": 0.03}, "list_of_orders": [{"order": "spins opposed in all of the Co–Co pairs at 6.37 Å, half at 6.39 Å and none at 7.79 Å", "energy_meV_per_magnetic_atom": -0.2}, {"order": "spins opposed in all of the Co–Co pairs at 6.37 Å, half at 6.39 Å and all at 7.79 Å", "energy_meV_per_magnetic_atom": -0.2}, {"order": "spins opposed in none of the Co–Co pairs at 6.37 Å, all at 6.39 Å and all at 7.79 Å", "energy_meV_per_magnetic_atom": -0.1}, {"order": "spins opposed in none of the Co–Co pairs at 6.37 Å, all at 6.39 Å and none at 7.79 Å", "energy_meV_per_magnetic_atom": -0.1}, {"order": "parallel spins", "energy_meV_per_magnetic_atom": 0}]}, "ground_state": {"method": "r²SCAN+U+rVV10", "program": "dft", "energy_above_hull_meV_per_atom": 45}, "notes_on_the_results": {"notes": ["By their coarse meshes of k-points, the list's energies can be several meV off.", "The lowest orders that were compared lie within 1 meV per magnetic atom of each other, so in this method the crystal would order only below about 10 K, if at all, unless other pairs of spins couple more strongly.", "The crystal's relaxation began in space group P312 with 9 atoms in the primitive cell, and didn't keep that symmetry.", "The magnetic order is undecided, since the lowest states are too close to rank with confidence. One of them has opposed spins and no net moment, and the values are for another.", "No state is clearly lower than this one, of those found from seven collinear starts. The list's distances and energies, per Co, are from rougher runs with fewer k-points, on the structure relaxed from parallel spins. With the full k-points, and relaxed only where that promised a gain, the best other state lies 0.2 meV per Co lower. That is so slight that parallel spins are shown by convention. The list leaves out further states, from 0.0 up.", "The electrons with a U may settle in several states, and this is the lowest that a search found in this cell. The orbitals with a U have less symmetry than the starting structure, and the atoms were free to follow. A run that starts from free atoms' orbitals, with high parallel spins, ends instead in a metal. That lies 105 meV per atom above the lowest state that a search of the orbitals finds, with both on a starting guess that a learned potential had relaxed and DFT hadn't."]}}